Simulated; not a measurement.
{"series": "A metal's adatom takes a ligand from the terrace and desorbs (the metal and its face: Ru on Ru(0001); the atoms of that element that it already has: 3; its other ligands, which are O atoms: 0; the atoms of that element on the cell's terrace: 4)", "what_changes": "the element that it takes", "about": "These values are gathered from the members' own records, and the series may have further members that aren't given here. A pair of members is compared in the methods that have both. The methods disagree on it if two put it in opposite orders, each by more than any stated margin, and it's otherwise too close to tell if one is within that margin. Signs are counted likewise. A percentage is null where the mean size is within the margin. Agreement between methods doesn't show that they're right.", "quantities": [{"quantity": "the barrier to the ligand's uptake, from the lowest earlier minimum, in eV", "methods_and_checks": ["Plane-wave PAW DFT on slabs in the DFT code, with no zero-point terms. A learned potential proposed the structures, r²SCAN+rVV10 converged them, and any other method is a single point on those. This sort of step hasn't been checked against measurements. In a related check of 14 measured bonds of H, O, Cl and I atoms to metals, r²SCAN+rVV10 overbound by a mean 12% (28% in the four with a halogen), where RPBE erred by 5%. RPBE has no dispersion term, so can put a state that dispersion binds, as it does a large adsorbed molecule, far too high. The methods' agreement is therefore also counted without it. Each member's path starts from just one arrangement. So a difference of several tenths of an eV, or as much as a barrier itself, may only reflect the side from which the ligand comes, or a missed path."], "members": [{"member": "O", "note": "Another ligand's bond also changes on the way, so the path isn't that of this uptake alone. It counts from a form of the surface 0.40 eV below the prepared one."}, {"member": "F", "note": "Its own record lists a doubt. The barrier counts from before a move of 2.4 Å to the path's start, whose own saddle wasn't located. Its path ends 0.32 eV above the lowest adsorbed product found. ", "r²SCAN+rVV10": 0.63, "rev-vdW-DF2": 0.64, "RPBE": 0.61}, {"member": "Cl", "note": "Its own record lists a doubt. It counts from a form of the surface 0.24 eV below the prepared one. The barrier's saddle is that of the approach across the terrace, with the new bond's atoms still 3.8 Å apart. The barrier counts from before a move of 1.8 Å to the path's start, whose own saddle wasn't located. Its path ends 0.15 eV above the lowest adsorbed product found. ", "r²SCAN+rVV10": 0.37, "rev-vdW-DF2": 0.28, "RPBE": 0.37}], "agreement": {"margin": 0.03, "all methods but RPBE": {"on_each_member's_sign": {"agree": 2, "disagree": 0}, "on_each_pair's_order": {"agree": 1, "disagree": 0}}, "all methods": {"on_each_member's_sign": {"agree": 2, "disagree": 0}, "on_each_pair's_order": {"agree": 1, "disagree": 0}}, "rev-vdW-DF2 against r²SCAN+rVV10": {"on_each_member's_sign": {"agree": 2, "disagree": 0}, "on_each_pair's_order": {"agree": 1, "disagree": 0}, "mean_difference": -0.04, "mean_absolute_difference_as_percent_of_the_mean_size": 10.0, "mean_absolute_difference_in_changes_between_members_as_percent_of_their_mean_size": 38.5}, "RPBE against r²SCAN+rVV10": {"on_each_member's_sign": {"agree": 2, "disagree": 0}, "on_each_pair's_order": {"agree": 1, "disagree": 0}, "mean_difference": -0.01, "mean_absolute_difference_as_percent_of_the_mean_size": 2.0, "mean_absolute_difference_in_changes_between_members_as_percent_of_their_mean_size": 7.7}}}, {"quantity": "the reaction energy of the ligand's uptake, to the lowest adsorbed product found, in eV", "methods_and_checks": ["Plane-wave PAW DFT on slabs in the DFT code, with no zero-point terms. A learned potential proposed the structures, r²SCAN+rVV10 converged them, and any other method is a single point on those. This sort of step hasn't been checked against measurements. In a related check of 14 measured bonds of H, O, Cl and I atoms to metals, r²SCAN+rVV10 overbound by a mean 12% (28% in the four with a halogen), where RPBE erred by 5%. RPBE has no dispersion term, so can put a state that dispersion binds, as it does a large adsorbed molecule, far too high. The methods' agreement is therefore also counted without it."], "members": [{"member": "O", "note": "Its own record lists a doubt. It counts from a form of the surface 0.40 eV below the prepared one.", "r²SCAN+rVV10": 0.55, "rev-vdW-DF2": 0.44, "RPBE": 0.48}, {"member": "F", "note": "Its own record lists a doubt.", "r²SCAN+rVV10": 0.16, "rev-vdW-DF2": 0.34, "RPBE": 0.46}, {"member": "Cl", "note": "Its own record lists a doubt. It counts from a form of the surface 0.24 eV below the prepared one.", "r²SCAN+rVV10": -0.17, "rev-vdW-DF2": -0.3, "RPBE": -0.22}], "agreement": {"margin": 0.03, "all methods but RPBE": {"on_each_member's_sign": {"agree": 3, "disagree": 0}, "on_each_pair's_order": {"agree": 3, "disagree": 0}}, "all methods": {"on_each_member's_sign": {"agree": 3, "disagree": 0}, "on_each_pair's_order": {"agree": 2, "disagree": 0, "too_close_to_tell": 1}}, "rev-vdW-DF2 against r²SCAN+rVV10": {"on_each_member's_sign": {"agree": 3, "disagree": 0}, "on_each_pair's_order": {"agree": 3, "disagree": 0}, "mean_difference": -0.02, "mean_absolute_difference_as_percent_of_the_mean_size": 47.7, "mean_absolute_difference_in_changes_between_members_as_percent_of_their_mean_size": 43.1}, "RPBE against r²SCAN+rVV10": {"on_each_member's_sign": {"agree": 3, "disagree": 0}, "on_each_pair's_order": {"agree": 2, "disagree": 0, "too_close_to_tell": 1}, "mean_difference": 0.06, "mean_absolute_difference_as_percent_of_the_mean_size": 47.7, "mean_absolute_difference_in_changes_between_members_as_percent_of_their_mean_size": 51.4}}}, {"quantity": "the desorption energy of the lowest adsorbed product found, in eV", "methods_and_checks": ["Plane-wave PAW DFT on slabs in the DFT code, with no zero-point terms. A learned potential proposed the structures, r²SCAN+rVV10 converged them, and any other method is a single point on those. This sort of step hasn't been checked against measurements. In a related check of 14 measured bonds of H, O, Cl and I atoms to metals, r²SCAN+rVV10 overbound by a mean 12% (28% in the four with a halogen), where RPBE erred by 5%. RPBE has no dispersion term, so can put a state that dispersion binds, as it does a large adsorbed molecule, far too high. The methods' agreement is therefore also counted without it."], "members": [{"member": "O", "note": "Its own record lists a doubt.", "r²SCAN+rVV10": 4.99, "rev-vdW-DF2": 4.34, "RPBE": 2.55}, {"member": "F", "note": "Its own record lists a doubt.", "r²SCAN+rVV10": 4.3, "rev-vdW-DF2": 4.06, "RPBE": 2.32}, {"member": "Cl", "note": "Its own record lists a doubt.", "r²SCAN+rVV10": 6.55, "rev-vdW-DF2": 6.26, "RPBE": 3.72}], "agreement": {"margin": 0.03, "all methods but RPBE": {"on_each_member's_sign": {"agree": 3, "disagree": 0}, "on_each_pair's_order": {"agree": 3, "disagree": 0}}, "all methods": {"on_each_member's_sign": {"agree": 3, "disagree": 0}, "on_each_pair's_order": {"agree": 3, "disagree": 0}}, "rev-vdW-DF2 against r²SCAN+rVV10": {"on_each_member's_sign": {"agree": 3, "disagree": 0}, "on_each_pair's_order": {"agree": 3, "disagree": 0}, "mean_difference": -0.393, "mean_absolute_difference_as_percent_of_the_mean_size": 7.4, "mean_absolute_difference_in_changes_between_members_as_percent_of_their_mean_size": 18.2}, "RPBE against r²SCAN+rVV10": {"on_each_member's_sign": {"agree": 3, "disagree": 0}, "on_each_pair's_order": {"agree": 3, "disagree": 0}, "mean_difference": -2.42, "mean_absolute_difference_as_percent_of_the_mean_size": 45.8, "mean_absolute_difference_in_changes_between_members_as_percent_of_their_mean_size": 37.8}}}, {"quantity": "the reaction energy, to the product in the gas, in eV", "methods_and_checks": ["Plane-wave PAW DFT on slabs in the DFT code, with no zero-point terms. A learned potential proposed the structures, r²SCAN+rVV10 converged them, and any other method is a single point on those. This sort of step hasn't been checked against measurements. In a related check of 14 measured bonds of H, O, Cl and I atoms to metals, r²SCAN+rVV10 overbound by a mean 12% (28% in the four with a halogen), where RPBE erred by 5%. RPBE has no dispersion term, so can put a state that dispersion binds, as it does a large adsorbed molecule, far too high. The methods' agreement is therefore also counted without it."], "members": [{"member": "O", "note": "Its own record lists a doubt. It counts from a form of the surface 0.40 eV below the prepared one.", "r²SCAN+rVV10": 5.55, "rev-vdW-DF2": 4.78, "RPBE": 3.02}, {"member": "F", "note": "Its own record lists a doubt.", "r²SCAN+rVV10": 4.46, "rev-vdW-DF2": 4.4, "RPBE": 2.79}, {"member": "Cl", "note": "Its own record lists a doubt. It counts from a form of the surface 0.24 eV below the prepared one.", "r²SCAN+rVV10": 6.38, "rev-vdW-DF2": 5.96, "RPBE": 3.51}], "agreement": {"margin": 0.03, "all methods but RPBE": {"on_each_member's_sign": {"agree": 3, "disagree": 0}, "on_each_pair's_order": {"agree": 3, "disagree": 0}}, "all methods": {"on_each_member's_sign": {"agree": 3, "disagree": 0}, "on_each_pair's_order": {"agree": 3, "disagree": 0}}, "rev-vdW-DF2 against r²SCAN+rVV10": {"on_each_member's_sign": {"agree": 3, "disagree": 0}, "on_each_pair's_order": {"agree": 3, "disagree": 0}, "mean_difference": -0.417, "mean_absolute_difference_as_percent_of_the_mean_size": 7.6, "mean_absolute_difference_in_changes_between_members_as_percent_of_their_mean_size": 37.0}, "RPBE against r²SCAN+rVV10": {"on_each_member's_sign": {"agree": 3, "disagree": 0}, "on_each_pair's_order": {"agree": 3, "disagree": 0}, "mean_difference": -2.36, "mean_absolute_difference_as_percent_of_the_mean_size": 43.1, "mean_absolute_difference_in_changes_between_members_as_percent_of_their_mean_size": 62.5}}}]}